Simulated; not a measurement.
{"formula": "AgPd2Te3", "space_group": "P-3m1", "property": "relaxed structure and formation energy", "method": {"name": "r²SCAN", "program": "dft", "known_error": "On compounds other than oxides and halides in our tests, it missed measured formation enthalpies by 0.06 eV per atom and volumes by 1.6% on average. Its competing phases and elements may have used any of our builds. Put on one zero, their energies agreed within 0.13 meV per atom in nine of ten, but about one magnetic run in fifty ended in another state."}, "notes": ["A learned potential took the relaxation's first steps, and DFT finished it. No distortion of lower symmetry was looked for, except any that an order of spins or orbitals brings, so the crystal may be unstable against one.", "The values with spin–orbit coupling rest on a further run, with no atom moved. All the others leave it out.", "The hull is built from a list of measured and predicted phases of these elements, in the same method. Most of those were relaxed by a learned potential and then loosely by DFT, which in a few left the potential's cell as it was.", "In our tests the cohesive energies of 22 transition metals missed by 0.4 eV per atom on average, and a compound carries its elements' errors in proportion.", "The states at the Fermi level are averaged over about 0.1 eV.", "A label such as Pd1 counts that element's sites, in the structure's order.", "The formation energy is relative to fcc Ag, fcc Pd (ferromagnetic in r²SCAN, unlike the real metal; the moments lower that metal by about 10 meV per Pd atom) and trigonal Te.", "Our list of phases has no other structure of this formula, so none was compared.", "r²SCAN puts Cu's and Ag's filled d levels too high, so such a compound's gap is typically 0.6 to 1.1 eV too narrow, and can close."], "structure": {"cell": {"a": 8.017, "c": 5.237}, "sites": [["Ag", "2d", "1/3", "2/3", 0.3264], ["Pd", "1a", 0, 0, 0], ["Pd", "3e", 0.5, 0, 0], ["Te", "6i", 0.1752, 0.8248, 0.7502]], "relaxed_in": "r²SCAN", "before_relaxation": {"source": "a calculated one from the Alexandria database", "space_group": "P-3m1", "cell": {"a": 8.092, "c": 5.205}, "sites": [["Ag", "2d", "1/3", "2/3", 0.3319], ["Pd", "1a", 0, 0, 0], ["Pd", "3e", 0.5, 0, 0], ["Te", "6i", 0.175, 0.825, 0.7493]]}}, "values": {"formation_energy_eV_per_atom": -0.266, "energy_above_hull_meV_per_atom": 30, "cohesive_energy_eV_per_atom": 3.25, "band_gap_eV": 0.0, "states_at_fermi_level_per_eV_per_atom": 0.21, "unenhanced_sommerfeld_coefficient_mJ_per_K2_per_mol_of_atoms": 0.48, "density_g_per_cm3": 8.01, "volume_Å3_per_atom": 24.3, "magnetic_order": "none", "formation_energy_with_spin_orbit_eV_per_atom": -0.259, "band_gap_with_spin_orbit_eV": 0.0, "states_at_fermi_level_with_spin_orbit_per_eV_per_atom": 0.17, "dimensions_of_bonding": 3, "is_polar": false, "nearest_neighbours_Å": {"Pd–Te": 2.61, "Ag–Pd": 2.88}, "neighbours": {"Ag": "3 Pd at 2.88 Å and 3 Te at 3.12 Å [3 more Te at 3.73 Å]", "Pd1": "6 Te at 2.76 Å [PdTe₆ octahedron, angles 81 to 99°]", "Pd2": "4 Te at 2.61 Å and 2 Ag at 2.88 Å", "Te": "3 Pd (2 at 2.61 and 1 at 2.76 Å) and 1 Ag at 3.12 Å"}, "lowest_mixture_of_other_formulas": [{"formula": "PdTe2", "space_group": "P-3m1", "share_of_atoms": 0.438, "formation_energy_eV_per_atom": -0.334, "structure_is_from": "the Materials Project"}, {"formula": "Pd3Te2", "space_group": "R32", "share_of_atoms": 0.312, "formation_energy_eV_per_atom": -0.398, "structure_is_from": "OQMD"}, {"formula": "Ag2Te", "space_group": "P2_1/c", "share_of_atoms": 0.25, "formation_energy_eV_per_atom": -0.103, "structure_is_from": "our own calculations"}], "energy_above_that_mixture_meV_per_atom": 30}, "notes_on_the_results": {"notes": ["Through its 3 Te, Ag shares edges with 3 Pd, and corners with 3 Pd. Through its 6 Te, Pd1 shares edges with 6 Pd, and corners with 6 Ag. Through its 4 Te, Pd2 shares edges with 2 Ag and 2 Pd, and corners with 4 Pd (Pd–Te–Pd 100°).", "No lower state came from starting with parallel spins.", "It has no gap, as the valence and conduction bands overlap, by at least 0.29 eV.", "With spin–orbit coupling it has no gap, as the valence and conduction bands overlap by at least 0.31 eV. Without it there is none, as they overlap by at least 0.29 eV. The two overlaps come from different k-points, so a change in them needn't all be the coupling's."]}, "run_times": {"relaxation_and_ground_state": ["The learned potential PET-MAD, first guess at the structure, which DFT may not use (12 atoms): 11 s on 4 vCPUs (AMD EPYC).", "r²SCAN single point, 5 runs (12 atoms): from 16 s (144 k-points, spin-polarised, light settings) to 48 s (288 k-points) on 4 vCPUs (Intel Xeon), summing to 2.4 min.", "r²SCAN relaxation (12 atoms, 175 k-points, 5 steps): 7 s on 16 vCPUs (AMD EPYC).", "r²SCAN single point with band energies, 4 runs (12 atoms, 180 k-points): from 9 s (bands at 38 k-points) to 32 s (bands at 123 k-points) on 16 vCPUs, summing to 81 s.", "r²SCAN single point with density of states (12 atoms, 72 k-points, 576-point k-mesh for the density of states): 7 s on 16 vCPUs (AMD EPYC).", "r²SCAN+SOC single point with density of states (12 atoms, 72 k-points, 576-point k-mesh for the density of states): 17 s on 16 vCPUs (AMD EPYC).", "r²SCAN+SOC single point with band energies (12 atoms, 72 k-points, bands at 11 k-points): 22 s on 16 vCPUs (Intel Xeon).", "Together these used 46 vCPU-minutes."]}}